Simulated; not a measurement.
{"formula": "LiAg2IrF8", "space_group": "P2/m", "property": "magnetic ground state among collinear orders", "method": {"name": "r²SCAN+rVV10", "program": "The DFT code, and the DFT code for spin–orbit coupling, in r²SCAN's locally collinear form", "known_error": "On insulators without a U in our tests, it told rightly whether a magnet has a net moment or is an antiferromagnet in 124 of 135, missed measured ordered moments by 0.4 μB on average, and gave an order to 9 of 22 that really have none. Its competing phases and elements may have used any of our builds. Put on one zero, their energies agreed within 0.13 meV per atom in nine of ten, but about one magnetic run in fifty ended in another state."}, "notes": ["The moments are spins alone, and a site's is that within a sphere whose radius is about 0.4 of its atom's shortest bond. That holds only a third to three quarters of a 4d or 5d ion's spin.", "A label such as F2 counts that element's sites, in the structure's order.", "The values with spin–orbit coupling rest on a further run, with no atom moved and the spins started along c. All the others leave it out.", "Without a U, the gap in r²SCAN+rVV10 of a compound with moments on an open d shell can be several times too narrow.", "The magnetic orders were compared without spin–orbit coupling, which is strong on Ir, and can change which is lowest."], "caution": "Some of these results are doubtful; see the notes after them.", "values": {"magnetic_order": "antiferromagnetic", "kind_of_order_is_decided_in_this_method": true, "net_moment_μB_per_formula_unit": 0.0, "site_moments_μB": {"Ag": [0.27, -0.27], "Ir": [0.57, -0.57], "F2": [0.07, -0.07], "F3": [0.07, -0.07]}, "with_spin_orbit": {"sizes_of_spin_moments_μB": {"Ag": 0.27, "Ir": 0.28}}, "without_it_on_the_same_k_points": {"sizes_of_spin_moments_μB": {"Ag": 0.27, "Ir": 0.57}}, "list_of_orders": [{"order": "the ground state's order (spins opposed in all of the Ag–Ag pairs at 3.23 Å, none of the Ag–Ir pairs at 3.71 Å, none at 4.13 Å and none of the Ag–Ag pairs at 4.77 Å)", "energy_meV_per_magnetic_atom": -2.0}, {"order": "parallel spins", "energy_meV_per_magnetic_atom": 0}, {"order": "spins opposed in all of the Ag–Ag pairs at 3.23 Å, none of the Ag–Ir pairs at 3.71 Å, all at 4.13 Å and all of the Ag–Ag pairs at 4.77 Å", "energy_meV_per_magnetic_atom": 5.5}, {"order": "Ag opposed to Ir (spins opposed in none of the Ag–Ag pairs at 3.23 Å, all of the Ag–Ir pairs at 3.71 Å, all at 4.13 Å and none of the Ag–Ag pairs at 4.77 Å) (0.4 μB on Ir)", "energy_meV_per_magnetic_atom": 46}]}, "structure": {"cell": {"a": 4.77, "b": 6.889, "c": 5.052, "beta": 97.92}, "sites": [["Li", "1a", 0, 0, 0], ["Ag", "2l", 0.5, 0.2352, 0.5], ["Ir", "1b", 0, 0.5, 0], ["F", "2m", 0.32, 0, 0.2365], ["F", "2n", 0.3564, 0.5, 0.2473], ["F", "4o", 0.1207, 0.2933, 0.7869]], "relaxed_in": "r²SCAN+rVV10", "starting_structure": "a calculated one from the Alexandria database"}, "ground_state": {"method": "r²SCAN+rVV10", "program": "The DFT code, and the DFT code for spin–orbit coupling, in r²SCAN's locally collinear form", "energy_above_hull_meV_per_atom": 53}, "notes_on_the_results": {"notes": ["By their coarse meshes of k-points, the list's energies can be several meV off.", "Spins are parallel out to 6.45 Å, and opposed in all of the Ir–Ir pairs at 6.89 Å and in none at 7.41 Å. The spins form alternating (010) layers, 6.9 Å apart.", "This is the lowest state found from 18 collinear starts. The list's distances and energies, per Ir, are from rougher runs with fewer k-points, on the structure relaxed from parallel spins. With the two compared states relaxed and with the full k-points, this state lies 2.1 meV per Ir below parallel spins. The list leaves out further states, from +7.2 up.", "The two runs' gaps are 0.22 eV with the coupling and 0.22 eV without it. With the coupling, single spins ended up to 60° from their starting order and axis, so its changes include that.", "With spin–orbit coupling, Ir's spin density can point many ways within each atom, and r²SCAN has no unique form for that. The run with it takes the locally collinear form, which follows the spin's direction at each point. The gap and Ir's spin can depend strongly on that choice, and on the code. The projected form, which is the DFT code's default and takes only the spin along one axis, tends to give narrower gaps, and the multicollinear form wider ones. None is known to be the most accurate.", "The integral of the spin density's size, whatever its direction, is 1.83 μB per formula unit with the coupling and 2.02 without it."]}}